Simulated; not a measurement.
{"formula": "MgTiIrPt", "space_group": "F-43m", "property": "plasma frequency and Fermi velocity", "method": {"name": "r²SCAN", "program": "The DFT code and BoltzTraP2 26.3.1", "known_error": "In our tests on 28 metals, its plasma frequencies missed the measured ones by 13% in the median and were mostly too high, most of all in the magnets Fe and FeSn, at 1.7 and 2.6 times the measured."}, "notes": ["BoltzTraP2 interpolated the bands from 120 irreducible k-points. The sums over the Fermi surface are at 300 K, without spin–orbit coupling. The plasma frequency is Drude's, unscreened. All electrons are taken to have one mean free path λ, which isn't calculated. Correlations that make electrons heavier are left out."], "values": {"plasma_frequency_eV": 5.05, "rms_fermi_velocity_1e5_m_per_s": 4.88, "resistivity_times_mean_free_path_1e-16_ohm_m2": 9.64}, "structure": {"cell": {"a": 6.229}, "sites": [["Mg", "4a", 0, 0, 0], ["Ti", "4b", 0.5, 0.5, 0.5], ["Ir", "4c", 0.25, 0.25, 0.25], ["Pt", "4d", 0.75, 0.75, 0.75]], "relaxed_in": "r²SCAN", "starting_structure": "a calculated one from the Alexandria database"}, "ground_state": {"method": "r²SCAN", "program": "dft", "energy_above_hull_meV_per_atom": 94, "magnetic_order": "none"}, "notes_on_the_results": {"notes": ["On their own k-mesh, these sums have 0.62 states per eV and atom at the Fermi level."]}, "run_times": {"this_property": ["r²SCAN single point with band energies, 3 runs (4 atoms, 9×9×9 k-mesh): from 9 s (bands at 56 k-points) to 24 s (bands at 320 k-points) on 4 vCPUs (Intel Xeon), summing to 44 s.", "BoltzTraP2, band interpolation and Boltzmann transport, 2 runs (4 atoms): 5 s (4 bands, 56 irreducible k-points) and 5 s (5 bands, 120 irreducible k-points) on 4 vCPUs (AMD EPYC).", "Together these used 3.6 vCPU-minutes."]}}